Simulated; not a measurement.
{"formula": "Rb2Cu2SeS", "space_group": "Amm2", "property": "Bader charges", "method": {"name": "r²SCAN+rVV10, with Bader's analysis of the density", "program": "our DFT code", "known_error": "In our tests on over 100 crystals, our DFT code's and VASP's mean charges of an element differed by 0.01 e in the median, and by about 0.3 e at most, in perchlorates, where our DFT code's match a calculation with all the electrons."}, "notes": ["A Bader charge is not an oxidation state: in a salt it's usually smaller, and in an alloy it also counts how the atoms share the space.", "Our own script averages the atoms' charges, and gives any maximum of the density on a bond between two like atoms of a non-metal or metalloid to those atoms.", "The remaining notes are on the crystal's structure and ground state.", "r²SCAN+rVV10 puts Cu's and Ag's filled d levels too high, so such a compound's gap is typically 0.6 to 1.1 eV too narrow, and can close."], "values": {"mean_charges_e": {"Rb": 0.8, "Cu": 0.2, "Se": -0.97, "S": -1.04}, "mean_basin_volumes_Å3": {"Rb": 30.3, "Cu": 20.0, "Se": 42.1, "S": 38.0}}, "structure": {"cell": {"a": 4.972, "b": 5.009, "c": 14.7}, "sites": [["Rb", "2a", 0, 0, 0], ["Rb", "2b", 0.5, 0, 0.2944], ["Cu", "4c", 0.2512, 0, 0.6401], ["Se", "2a", 0, 0, 0.7688], ["S", "2b", 0.5, 0, 0.5209]], "relaxed_in": "r²SCAN+rVV10", "starting_structure": "a calculated one from the Open Quantum Materials Database"}, "ground_state": {"method": "r²SCAN+rVV10", "program": "our DFT code", "energy_above_hull_meV_per_atom": 2, "magnetic_order": "none"}, "run_times": {"this_property": ["Our DFT code, r²SCAN+rVV10 single point with Bader charges (6 atoms, 216 k-points): 32 s on 4 vCPUs (Intel Xeon)."]}}